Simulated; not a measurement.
{"formula": "RbTl4F5", "space_group": "I4/m", "property": "refractive index and optical absorption", "method": {"name": "r²SCAN by independent particles, moved to HSE06's gap, without excitons, local fields, phonons or spin–orbit coupling", "program": "dft", "known_error": "In our tests on 54 crystals with direct gaps over 1.2 eV, it missed the refractive index measured below the gap by 3% on average, while Abbe numbers were about a quarter too high, and absorption near the edge was often only half the measured."}, "notes": ["The onsets share the error of HSE06's gap. In our tests on ten halides of Tl or Pb, HSE06 without spin–orbit coupling missed the measured gap by 0.3 eV on average, either way.", "In our tests on five halides of Tl or Pb, HSE06's gap with the coupling was 0.4 to 1.0 eV narrower than the measured one.", "Coordinates of k are in the reciprocal axes of the conventional cell.", "The remaining notes are on the crystal's structure and ground state.", "Without spin–orbit coupling, the gap in r²SCAN of a halide of Tl or Pb is typically about 10% too narrow.", "With spin–orbit coupling a gap in r²SCAN is usually too narrow, so it needn't be nearer the real one than the gap without."], "caution": "Some of these results are doubtful; see the notes after them.", "values": {"refractive_index_at_long_wavelengths": 1.93, "electronic_permittivity": 3.72, "refractive_index_at_589_nm": 2.0, "refractive_index_at_589_nm_by_polarisation": {"across c": 2.0, "along c": 2.01}, "birefringence_at_long_wavelengths": 0.007, "birefringence_at_589_nm": 0.011, "abbe_number": 17, "onset_of_direct_absorption_at_1_per_μm_eV": 3.77, "onset_above_band_gap_eV": 0.0, "onset_of_direct_absorption_at_10_per_μm_eV": 3.87, "direct_absorption_at_589_nm_per_μm": 0, "efficiency_of_an_ideal_solar_cell_0.5_μm_thick_by_direct_absorption_percent": 0.3}, "structure": {"cell": {"a": 8.83, "c": 5.58}, "sites": [["Rb", "2a", 0, 0, 0], ["Tl", "8h", 0.1998, 0.4028, 0], ["F", "2b", 0, 0, 0.5], ["F", "8h", 0.0933, 0.6935, 0]], "relaxed_in": "r²SCAN", "starting_structure": "a calculated one from the Alexandria database"}, "ground_state": {"method": "r²SCAN", "program": "dft", "energy_above_hull_meV_per_atom": 46, "magnetic_order": "none"}, "notes_on_the_results": {"notes": ["Every transition is moved up by 0.65 eV, which makes the least direct gap 3.77 eV, as in HSE06. That is also its band gap.", "The transition across r²SCAN's least direct gap, at the zone-boundary point k = (0.5, 0, 0.5), is allowed: its Kane energy 2|p|²/m is 2.66 eV, as a mean over polarisations (2.4 across c and 3.1 along c).", "Up to 11 eV, the mean ε₂, smoothed by 0.1 eV, has peaks of 2.2 at 4.1 eV, 3.6 at 5.4 eV, 4.0 at 6.9 eV and 4.3 at 8.9 eV.", "Spin–orbit coupling, which is left out, narrows the least direct gap by 0.19 eV, and may move the onsets by as much."]}, "run_times": {"this_property": ["HSE06 single point with band energies (10 atoms, 45 k-points, bands at 2 k-points): 8 s on 16 vCPUs (Intel Xeon).", "r²SCAN single point with independent-particle optics (10 atoms, 96 k-points, 48-point k-mesh for the optics, 90 bands, k·p interpolation between the k-points): 42 s on 4 vCPUs (Intel Xeon).", "r²SCAN single point with independent-particle optics (10 atoms, 96 k-points, 1 k-point for the optics, 20 empty bands): 17 s on 4 vCPUs (Intel Xeon).", "Together these used 6.1 vCPU-minutes."]}}